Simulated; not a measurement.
{"formula": "BaMgTe2O7", "space_group": "Ama2", "property": "elastic stiffness", "method": {"name": "r²SCAN, from the stresses under strains of about 1% with the atoms relaxed, at 0 K", "program": "dft", "known_error": "In our tests of r²SCAN on semiconductors and insulators without moments, the bulk modulus was typically 6% from the measured one (167 crystals), and the shear modulus 4%, mostly too high (57)."}, "notes": ["The constants are the independent ones, in Voigt's notation, with x along a and y in the plane of a and b.", "The first three moduli are a polycrystal's, as Hill's means of Reuss's and Voigt's bounds, and they give the sound speeds and the Debye temperature. The hydrostatic bulk modulus is a single crystal's, in the limit of zero pressure. The minimum conductivity is Cahill's estimate of what vibrations alone would carry in the same solid fully disordered, at high temperature, and isn't the crystal's.", "An elastically stable crystal can still have unstable vibrations.", "The values leave out spin–orbit coupling.", "The remaining notes are on the crystal's structure and ground state.", "The gap in r²SCAN is typically 20 to 30% too narrow, by our tests."], "values": {"bulk_modulus_GPa": 85.0, "shear_modulus_GPa": 47.7, "young_modulus_GPa": 120, "poisson_ratio": 0.26, "elastically_stable": true, "elastic_constants_GPa": {"C11": 233, "C12": 53.1, "C13": 53.9, "C22": 95.2, "C23": 29.7, "C33": 241, "C44": 27.4, "C55": 57.6, "C66": 34.5}, "density_g_per_cm3": 5.63, "hydrostatic_bulk_modulus_GPa": 76.3, "bulk_modulus_bounds_GPa": [76.3, 93.7], "shear_modulus_bounds_GPa": [42.6, 52.8], "universal_anisotropy_index": 1.4, "bulk_over_shear_modulus": 1.78, "young_moduli_along_x_y_z_GPa": [198, 81.8, 225], "linear_compressibilities_along_x_y_z_per_TPa": [1.68, 8.73, 2.69], "longitudinal_sound_speed_km_per_s": 5.14, "transverse_sound_speed_km_per_s": 2.91, "mean_sound_speed_km_per_s": 3.24, "debye_temperature_K": 398, "minimum_lattice_thermal_conductivity_W_per_m_K": 1.0}, "structure": {"cell": {"a": 5.579, "b": 15.279, "c": 7.324}, "sites": [["Ba", "4b", 0.25, 0.2088, 0], ["Mg", "4b", 0.25, 0.1175, 0.4856], ["Te", "4b", 0.25, 0.4221, 0.7383], ["Te", "4b", 0.25, 0.4263, 0.2553], ["O", "4a", 0, 0, 0.125], ["O", "4b", 0.25, 0.364, 0.4975], ["O", "4b", 0.25, 0.4857, 0.9641], ["O", "8c", 0.0057, 0.1439, 0.6879], ["O", "8c", 0.0061, 0.3444, 0.8089]], "relaxed_in": "r²SCAN", "starting_structure": "a measured one from the Crystallography Open Database"}, "ground_state": {"method": "r²SCAN", "program": "dft", "energy_above_hull_meV_per_atom": 0, "magnetic_order": "none"}, "run_times": {"this_property": ["r²SCAN relaxation in a fixed cell for the elastic constants, 7 runs (22 atoms, 64 k-points): from 16 s (4 steps) to 43 s (7 steps) on 16 vCPUs (AMD EPYC), summing to 4.0 min."]}}